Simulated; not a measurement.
{"formula": "MnNi12Sn3", "space_group": "P4/mmm", "property": "relaxed structure and formation energy", "method": {"name": "r²SCAN", "program": "dft", "known_error": "On magnetic metals in our tests, it missed measured formation enthalpies by 0.08 eV per atom and volumes by 2% on average. Its competing phases and elements may have used any of our builds. Put on one zero, their energies agreed within 0.13 meV per atom in nine of ten, but about one magnetic run in fifty ended in another state."}, "notes": ["A learned potential took the relaxation's first steps, and DFT finished it. No distortion of lower symmetry was looked for, except any that an order of spins or orbitals brings, so the crystal may be unstable against one.", "The values with spin–orbit coupling rest on a further run, with no atom moved and the spins started along c. All the others leave it out.", "The hull is built from a list of measured and predicted phases of these elements, in the same method. Most of those were relaxed by a learned potential and then loosely by DFT, which in a few left the potential's cell as it was.", "In our tests the cohesive energies of 22 transition metals missed by 0.4 eV per atom on average, and a compound carries its elements' errors in proportion.", "The states at the Fermi level are averaged over about 0.1 eV.", "A label such as Ni1 counts that element's sites, in the structure's order.", "Our list of phases has no other structure of this formula, so none was compared.", "r²SCAN puts grey tin, the reference for Sn, about 0.1 eV per atom too far below white tin, the metal (against the real difference in Mehl et al., arXiv:2010.07168). So a metal's formation energy can be about 0.1 eV too high for each Sn atom, as our fit to measured intermetallics also finds, with a wide scatter. That changes its energy above the hull only where elemental Sn is a competing phase.", "r²SCAN can give a metal moments that are too large, or that the real one lacks, and can choose the wrong order."], "caution": "Some of these results are doubtful; see the notes after them.", "structure": {"cell": {"a": 3.665, "c": 14.566}, "sites": [["Mn", "1a", 0, 0, 0], ["Ni", "1c", 0.5, 0.5, 0], ["Ni", "1d", 0.5, 0.5, 0.5], ["Ni", "2h", 0.5, 0.5, 0.2466], ["Ni", "4i", 0, 0.5, 0.1165], ["Ni", "4i", 0, 0.5, 0.3722], ["Sn", "1b", 0, 0, 0.5], ["Sn", "2g", 0, 0, 0.2439]], "relaxed_in": "r²SCAN", "before_relaxation": {"source": "a calculated one from the Alexandria database", "space_group": "P4/mmm", "cell": {"a": 3.708, "c": 14.658}, "sites": [["Mn", "1a", 0, 0, 0], ["Ni", "1c", 0.5, 0.5, 0], ["Ni", "1d", 0.5, 0.5, 0.5], ["Ni", "2h", 0.5, 0.5, 0.2448], ["Ni", "4i", 0, 0.5, 0.1153], ["Ni", "4i", 0, 0.5, 0.3718], ["Sn", "1b", 0, 0, 0.5], ["Sn", "2g", 0, 0, 0.2432]]}}, "values": {"formation_energy_eV_per_atom": -0.133, "energy_above_hull_meV_per_atom": 19, "cohesive_energy_eV_per_atom": 4.44, "band_gap_eV": 0.0, "states_at_fermi_level_per_eV_per_atom": 0.65, "unenhanced_sommerfeld_coefficient_mJ_per_K2_per_mol_of_atoms": 1.53, "density_g_per_cm3": 9.46, "volume_Å3_per_atom": 12.23, "magnetic_order": "ferromagnetic", "kind_of_order_is_decided_in_this_method": false, "net_moment_μB_per_formula_unit": 6.85, "formation_energy_with_spin_orbit_eV_per_atom": -0.132, "band_gap_with_spin_orbit_eV": 0.0, "states_at_fermi_level_with_spin_orbit_per_eV_per_atom": 0.64, "dimensions_of_bonding": 3, "is_polar": false, "nearest_neighbours_Å": {"Mn–Ni": 2.5, "Ni–Ni": 2.5, "Ni–Sn": 2.59}, "neighbours": {"Mn": "12 Ni (8 at 2.50 and 4 at 2.59 Å) [cuboctahedron]", "Ni1": "8 Ni at 2.50 Å and 4 Mn at 2.59 Å [cuboctahedron]", "Ni2, Ni3 and Ni5": "4 Sn at 2.59 to 2.62 Å and 8 Ni at 2.59 to 2.64 Å [cuboctahedron]", "Ni4": "2 Mn at 2.50 Å, 8 Ni (2 at 2.50, 4 at 2.59 and 2 at 2.64 Å) and 2 Sn at 2.61 Å [cuboctahedron]", "Sn1 and Sn2": "12 Ni at 2.59 to 2.62 Å [cuboctahedron]"}, "shortest_distances_of_other_pairs_Å": {"Mn–Sn": 3.55, "Mn–Mn": 3.67, "Sn–Sn": 3.67}, "lowest_mixture_of_other_formulas": [{"formula": "Ni3Sn2", "space_group": "Pnma", "share_of_atoms": 0.469, "formation_energy_eV_per_atom": -0.215, "structure_is_from": "the Materials Project"}, {"formula": "Ni", "share_of_atoms": 0.281}, {"formula": "MnNi3", "space_group": "Pm-3m", "share_of_atoms": 0.25, "formation_energy_eV_per_atom": -0.203, "structure_is_from": "the Materials Project"}], "energy_above_that_mixture_meV_per_atom": 19}, "notes_on_the_results": {"notes": ["The formation energy is relative to antiferromagnetic δ-Mn (lower in r²SCAN than its usual form), ferromagnetic fcc Ni and grey Sn.", "The relaxed crystal is itself among the listed phases, one from Alexandria.", "The magnetic order is undecided, since the lowest states are too close to rank with confidence."]}, "run_times": {"relaxation_and_ground_state": ["The learned potential PET-OMat, first guess at the structure, which DFT may not use (16 atoms): 7 s on 4 vCPUs (AMD EPYC).", "r²SCAN single point, 5 runs (16 atoms, spin-polarised): from 21 s (50 k-points) to 70 s (196 k-points, light settings) on 4 vCPUs (Intel Xeon), summing to 3.5 min.", "r²SCAN single point, 9 runs (spin-polarised): from 32 s (32 atoms, 98 k-points, light settings) to 2.4 min (64 atoms, 64 k-points, light settings) on 16 vCPUs (Intel Xeon), summing to 11 min.", "r²SCAN relaxation (16 atoms, 196 k-points, spin-polarised, 5 steps): 32 s on 16 vCPUs (Intel Xeon).", "r²SCAN single point with band energies (16 atoms, 1,296 k-points, bands at 130 k-points, spin-polarised): 82 s on 16 vCPUs (Intel Xeon).", "r²SCAN single point with density of states (16 atoms, 98 k-points, 784-point k-mesh for the density of states, spin-polarised): 34 s on 16 vCPUs (Intel Xeon).", "r²SCAN+SOC single point with density of states (16 atoms, 98 k-points, 784-point k-mesh for the density of states): 92 s on 16 vCPUs (Intel Xeon).", "Together these used 4.2 vCPU-hours."]}}